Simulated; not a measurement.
{"formula": "In3Ga5O12", "space_group": "Ia-3d", "property": "vacancy", "of": {"defect": "In vacancy", "charge": 0}, "method": {"name": "r²SCAN supercell, relaxed in a fixed cell", "program": "dft", "known_error": "In 25 pure metals the vacancy's energy was 0.3 eV from the measured one on average and up to 1.1 eV off, and five vacancies other than O's in compounds with a gap were 0.2 to 1.1 eV too low; no alloy or metallic compound was checked, and of magnetic compounds only two oxides, whose O vacancies were 0.3 and 0.9 eV too high."}, "notes": ["Only the neutral defect was calculated, though in a crystal with a gap a charged one may cost less.", "The remaining notes are on the crystal's structure and ground state.", "The gap of an oxide of Zn, Cd, In or tetravalent Sn in r²SCAN is often half the real one."], "values": {"formation_energy_with_its_atom_put_in_its_element_eV": null, "element_as": null, "change_of_net_moment_muB": null}, "structure": {"cell": {"a": 12.109}, "sites": [["In", "24c", 0.125, 0, 0.25], ["Ga", "16a", 0, 0, 0], ["Ga", "24d", 0.375, 0, 0.25], ["O", "96h", 0.0251, 0.0562, 0.6514]], "relaxed_in": "r²SCAN", "starting_structure": "a calculated one from the Alexandria database"}, "ground_state": {"method": "r²SCAN", "program": "dft", "energy_above_hull_meV_per_atom": 44, "magnetic_order": "none"}, "notes_on_the_results": {"notes": ["Its energy isn't settled. One In lies 6.8 Å away, about as far as the supercell reaches, yet its bond to one O, which is 4.6 Å from the defect, goes from 2.39 to 2.67 Å. So the distortion may be that of the defect and its copies together, and a lone one's may differ. In a supercell of 80 atoms that repeats every 10.5 Å, the calculation gave 8.53 eV for the vacancy, against tetragonal In (space group I4/mmm). The cell's net moment changed by 1.00 μB. A lone vacancy's energy in this crystal may be very different, so nothing here counts as a value. A learned potential (PET-OMat) gave DFT its first guess. Six further starting structures for DFT had a new bond between two of the vacancy's anions, or one anion moved into the empty site. Those gave no clearly lower form."]}, "run_times": {"this_property": ["The learned potential PET-OMat, relaxations of a supercell with a vacancy (79 atoms, 1 defect position): 1.8 min on 16 vCPUs (AMD EPYC).", "r²SCAN relaxation in a fixed cell, 17 runs (2×2×2 k-mesh): from 25 s (80 atoms, 6 steps) to 1.8 min (79 atoms, 19 steps) on 16 vCPUs (AMD EPYC), summing to 17 min.", "r²SCAN single point, 20 runs (79 atoms, spin-polarised): from 17 s to 73 s (both of those: 2×2×2 k-mesh) on 16 vCPUs (AMD EPYC), summing to 12 min.", "r²SCAN single point, 2 runs (80 atoms): 16 s (2×2×2 k-mesh) and 33 s (3×3×3 k-mesh) on 4 vCPUs.", "Together these used 8.2 vCPU-hours.", "Its runs, timed or not, include those on the perfect crystal, but not any shared ones behind its element's energy."]}}